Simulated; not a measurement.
{"material": "amorphous Ca₀.₉Al₀.₁O₁.₀₅ on GaN", "family": "amorphous insulators on GaN and silicon carbide", "design": {"channel": "GaN", "host": "Ca", "guest": "Al", "share": 0.1, "nitrogen": 0}, "what": "one periodic stack of amorphous Ca₀.₉Al₀.₁O₁.₀₅ and GaN(0001), with two interfaces", "formula": "Al6Ca52Ga120H18N120O70", "method": "Quenched from the melt with the learned potential PET-MAD, and partly relaxed in r²SCAN with the channel's inner planes held. The barriers use this stack's line-up, HSE06 edges for the channel, and dielectric-dependent PBE0 edges for the vibrating glass. The channel is two mirrored halves, whose backs are capped with hydrogen and face each other across a gap.", "check_against_measurements": {"summary": "Barriers for holes were compared with 18 photoemission values from three groups, mostly of simple oxides on GaN. A change of insulator within one group's values was 0.63 eV off, against 1.03 eV for predicting no change, but among the metal oxides alone it was hardly better than predicting no change. Barriers for electrons failed the same check (1.6 eV off, no better than no change), and oxynitrides, the interface's own dipole and the other properties are unchecked.", "properties": {"barrier for holes": {"bar": "missed, with an error in a change of 0.63 eV, where 0.5 was allowed and predicting no change gives 1.03", "least_change_taken_as_resolved": "0.65 eV"}}, "failed": {"barrier for electrons": "an error in a change of 1.63 eV, against a bar of 0.50 and 1.60 for predicting no change"}}, "known_limit": "Against 12 measured cases on GaN and SiC, ten of this method's conduction edges were within about 0.8 eV, as often high as low. MgO's was about 3 eV too low, and that of an oxide of Al and Ti 1.5 eV too high. So a change in the barrier for electrons between insulators was no better than predicting none.", "caveats": ["By our own rule, a cell is partly crystallised if its cations' strongest Bragg peak is over half a perfect crystal's. Glassy ones have 0.15 to 0.4 of it, and some lie between.", "The hybrid's gaps of these glasses can miss those of real films by about 2 eV either way. Silica's is 9.9 eV against a measured 8.9 (Afanas'ev and Stesmans, 2000), and MgO's barriers on GaN are 2.3 eV for holes and 0.1 for electrons, against a measured 1.2 and 2.8 (Supardan and colleagues, 2019)."], "quench_ps": 13.8, "partly_crystallised": false, "strongest_bragg_peak_of_the_cations": 0.286, "barriers_ev": {"electrons": 1.213, "holes": 0.931}, "r2scan_gap_at_one_k_point_ev": 1.488, "largest_force_left_ev_angstrom": 0.117, "structure_from_learned_potential": {"lattice_angstrom": [[9.567, 5.524, 0.0], [-9.567, 5.524, 0.0], [0.0, 0.0, 52.019]], "sites_fractional": [["Ga", 0.0156, 0.4998, 0.5395], ["Ga", 0.1701, 0.8315, 0.5427], ["Ga", 0.0093, 0.0026, 0.5401], ["Ga", 0.1683, 0.3302, 0.5393], ["Ga", 0.3398, 0.6725, 0.5295], ["Ga", 0.3387, 0.166, 0.5425], ["Ga", 0.5077, 0.4987, 0.5422], ["Ga", 0.6676, 0.8303, 0.5397], ["Ga", 0.5105, 0.0043, 0.5412], ["Ga", 0.6706, 0.3343, 0.5406], ["Ga", 0.8361, 0.6717, 0.5403], ["Ga", 0.8429, 0.1748, 0.5388], ["N", 0.1711, 0.6709, 0.5262], ["N", 0.3373, 0.9982, 0.5291], ["N", 0.1755, 0.1684, 0.5273], ["N", 0.3397, 0.5023, 0.528], ["N", 0.5068, 0.8393, 0.5258], ["N", 0.5029, 0.3328, 0.5281], ["N", 0.6675, 0.6635, 0.527], ["N", 0.8381, 0.0013, 0.5281], ["N", 0.6731, 0.1704, 0.5271], ["N", 0.8435, 0.503, 0.529], ["N", 0.0068, 0.8341, 0.5278], ["N", 0.0086, 0.3359, 0.5254], ["Ga", 0.1639, 0.6676, 0.4885], ["Ga", 0.3335, 0.9998, 0.491], ["Ga", 0.1681, 0.1661, 0.4899], ["Ga", 0.3343, 0.4969, 0.4891], ["Ga", 0.5043, 0.8378, 0.4882], ["Ga", 0.4999, 0.3326, 0.4904], ["Ga", 0.6665, 0.6657, 0.4898], ["Ga", 0.8346, 0.0004, 0.4902], ["Ga", 0.6675, 0.1676, 0.4898], ["Ga", 0.8341, 0.5002, 0.4906], ["Ga", 0.0009, 0.8334, 0.4902], ["Ga", 0.0007, 0.3335, 0.4888], ["N", 0.0, 0.5, 0.4771], ["N", 0.1667, 0.8333, 0.4771], ["N", 0.0, 0.0, 0.4771], ["N", 0.1667, 0.3333, 0.4771], ["N", 0.3333, 0.6667, 0.4771], ["N", 0.3333, 0.1667, 0.4771], ["N", 0.5, 0.5, 0.4771], ["N", 0.6667, 0.8333, 0.4771], ["N", 0.5, 0.0, 0.4771], ["N", 0.6667, 0.3333, 0.4771], ["N", 0.8333, 0.6667, 0.4771], ["N", 0.8333, 0.1667, 0.4771], ["Ga", 0.0, 0.5, 0.4395], ["Ga", 0.1667, 0.8333, 0.4395], ["Ga", 0.0, 0.0, 0.4395], ["Ga", 0.1667, 0.3333, 0.4395], ["Ga", 0.3333, 0.6667, 0.4395], ["Ga", 0.3333, 0.1667, 0.4395], ["Ga", 0.5, 0.5, 0.4395], ["Ga", 0.6667, 0.8333, 0.4395], ["Ga", 0.5, 0.0, 0.4395], ["Ga", 0.6667, 0.3333, 0.4395], ["Ga", 0.8333, 0.6667, 0.4395], ["Ga", 0.8333, 0.1667, 0.4395], ["N", 0.1667, 0.6667, 0.4272], ["N", 0.3333, 1.0, 0.4272], ["N", 0.1667, 0.1667, 0.4272], ["N", 0.3333, 0.5, 0.4272], ["N", 0.5, 0.8333, 0.4272], ["N", 0.5, 0.3333, 0.4272], ["N", 0.6667, 0.6667, 0.4272], ["N", 0.8333, 1.0, 0.4272], ["N", 0.6667, 0.1667, 0.4272], ["N", 0.8333, 0.5, 0.4272], ["N", 0.0, 0.8333, 0.4272], ["N", 1.0, 0.3333, 0.4272], ["Ga", 0.1667, 0.6667, 0.3896], ["Ga", 0.3333, 1.0, 0.3896], ["Ga", 0.1667, 0.1667, 0.3896], ["Ga", 0.3333, 0.5, 0.3896], ["Ga", 0.5, 0.8333, 0.3896], ["Ga", 0.5, 0.3333, 0.3896], ["Ga", 0.6667, 0.6667, 0.3896], ["Ga", 0.8333, 1.0, 0.3896], ["Ga", 0.6667, 0.1667, 0.3896], ["Ga", 0.8333, 0.5, 0.3896], ["Ga", 0.0, 0.8333, 0.3896], ["Ga", 1.0, 0.3333, 0.3896], ["N", 0.0, 0.5, 0.3773], ["N", 0.1667, 0.8333, 0.3773], ["N", 0.0, 0.0, 0.3773], ["N", 0.1667, 0.3333, 0.3773], ["N", 0.3333, 0.6667, 0.3773], ["N", 0.3333, 0.1667, 0.3773], ["N", 0.5, 0.5, 0.3773], ["N", 0.6667, 0.8333, 0.3773], ["N", 0.5, 0.0, 0.3773], ["N", 0.6667, 0.3333, 0.3773], ["N", 0.8333, 0.6667, 0.3773], ["N", 0.8333, 0.1667, 0.3773], ["Ga", 0.0, 0.5, 0.3397], ["Ga", 0.1667, 0.8333, 0.3397], ["Ga", 0.0, 0.0, 0.3397], ["Ga", 0.1667, 0.3333, 0.3397], ["Ga", 0.3333, 0.6667, 0.3397], ["Ga", 0.3333, 0.1667, 0.3397], ["Ga", 0.5, 0.5, 0.3397], ["Ga", 0.6667, 0.8333, 0.3397], ["Ga", 0.5, 0.0, 0.3397], ["Ga", 0.6667, 0.3333, 0.3397], ["Ga", 0.8333, 0.6667, 0.3397], ["Ga", 0.8333, 0.1667, 0.3397], ["N", 0.1667, 0.6667, 0.3274], ["N", 0.3333, 1.0, 0.3274], ["N", 0.1667, 0.1667, 0.3274], ["N", 0.3333, 0.5, 0.3274], ["N", 0.5, 0.8333, 0.3274], ["N", 0.5, 0.3333, 0.3274], ["N", 0.6667, 0.6667, 0.3274], ["N", 0.8333, 1.0, 0.3274], ["N", 0.6667, 0.1667, 0.3274], ["N", 0.8333, 0.5, 0.3274], ["N", 0.0, 0.8333, 0.3274], ["N", 1.0, 0.3333, 0.3274], ["H", 0.3333, 1.0, 0.3078], ["H", 0.1667, 0.1667, 0.3078], ["H", 0.3333, 0.5, 0.3078], ["H", 0.5, 0.8333, 0.3078], ["H", 0.6667, 0.6667, 0.3078], ["H", 0.6667, 0.1667, 0.3078], ["H", 0.8333, 0.5, 0.3078], ["H", 0.0, 0.8333, 0.3078], ["H", 1.0, 0.3333, 0.3078], ["Ga", 0.9953, 0.4977, 0.9971], ["Ga", 0.1655, 0.8336, 0.9975], ["Ga", 0.9861, 0.9823, 0.0022], ["Ga", 0.158, 0.3272, 0.9963], ["Ga", 0.3327, 0.6691, 0.9992], ["Ga", 0.3322, 0.1626, 0.0063], ["Ga", 0.49, 0.4945, 0.9963], ["Ga", 0.6803, 0.8486, 0.9978], ["Ga", 0.5221, 0.0011, 0.0017], ["Ga", 0.6619, 0.3363, 0.9988], ["Ga", 0.8313, 0.6846, 0.001], ["Ga", 0.8161, 0.1556, 0.0035], ["N", 0.1623, 0.6655, 0.011], ["N", 0.3422, 0.9974, 0.0103], ["N", 0.1597, 0.1579, 0.0106], ["N", 0.3237, 0.494, 0.0106], ["N", 0.5022, 0.8285, 0.0131], ["N", 0.4951, 0.334, 0.0126], ["N", 0.6536, 0.6631, 0.0109], ["N", 0.837, 0.0049, 0.0152], ["N", 0.6647, 0.1768, 0.0146], ["N", 0.8298, 0.5077, 0.01], ["N", 0.0064, 0.8314, 0.0146], ["N", 0.991, 0.3273, 0.0107], ["Ga", 0.1659, 0.6662, 0.0487], ["Ga", 0.3339, 0.997, 0.0499], ["Ga", 0.1639, 0.1665, 0.0499], ["Ga", 0.3326, 0.4995, 0.0484], ["Ga", 0.5003, 0.8314, 0.05], ["Ga", 0.5019, 0.3362, 0.0502], ["Ga", 0.6637, 0.666, 0.0489], ["Ga", 0.8328, 0.9995, 0.0515], ["Ga", 0.6663, 0.1684, 0.0513], ["Ga", 0.8339, 0.5015, 0.0486], ["Ga", 0.0011, 0.8323, 0.051], ["Ga", 0.9997, 0.3336, 0.049], ["N", 0.0, 0.5, 0.0622], ["N", 0.1667, 0.8333, 0.0622], ["N", 0.0, 0.0, 0.0622], ["N", 0.1667, 0.3333, 0.0622], ["N", 0.3333, 0.6667, 0.0622], ["N", 0.3333, 0.1667, 0.0622], ["N", 0.5, 0.5, 0.0622], ["N", 0.6667, 0.8333, 0.0622], ["N", 0.5, 0.0, 0.0622], ["N", 0.6667, 0.3333, 0.0622], ["N", 0.8333, 0.6667, 0.0622], ["N", 0.8333, 0.1667, 0.0622], ["Ga", 0.0, 0.5, 0.0999], ["Ga", 0.1667, 0.8333, 0.0999], ["Ga", 0.0, 0.0, 0.0999], ["Ga", 0.1667, 0.3333, 0.0999], ["Ga", 0.3333, 0.6667, 0.0999], ["Ga", 0.3333, 0.1667, 0.0999], ["Ga", 0.5, 0.5, 0.0999], ["Ga", 0.6667, 0.8333, 0.0999], ["Ga", 0.5, 0.0, 0.0999], ["Ga", 0.6667, 0.3333, 0.0999], ["Ga", 0.8333, 0.6667, 0.0999], ["Ga", 0.8333, 0.1667, 0.0999], ["N", 0.1667, 0.6667, 0.1122], ["N", 0.3333, 1.0, 0.1122], ["N", 0.1667, 0.1667, 0.1122], ["N", 0.3333, 0.5, 0.1122], ["N", 0.5, 0.8333, 0.1122], ["N", 0.5, 0.3333, 0.1122], ["N", 0.6667, 0.6667, 0.1122], ["N", 0.8333, 1.0, 0.1122], ["N", 0.6667, 0.1667, 0.1122], ["N", 0.8333, 0.5, 0.1122], ["N", 0.0, 0.8333, 0.1122], ["N", 1.0, 0.3333, 0.1122], ["Ga", 0.1667, 0.6667, 0.1498], ["Ga", 0.3333, 1.0, 0.1498], ["Ga", 0.1667, 0.1667, 0.1498], ["Ga", 0.3333, 0.5, 0.1498], ["Ga", 0.5, 0.8333, 0.1498], ["Ga", 0.5, 0.3333, 0.1498], ["Ga", 0.6667, 0.6667, 0.1498], ["Ga", 0.8333, 1.0, 0.1498], ["Ga", 0.6667, 0.1667, 0.1498], ["Ga", 0.8333, 0.5, 0.1498], ["Ga", 0.0, 0.8333, 0.1498], ["Ga", 1.0, 0.3333, 0.1498], ["N", 0.0, 0.5, 0.1621], ["N", 0.1667, 0.8333, 0.1621], ["N", 0.0, 0.0, 0.1621], ["N", 0.1667, 0.3333, 0.1621], ["N", 0.3333, 0.6667, 0.1621], ["N", 0.3333, 0.1667, 0.1621], ["N", 0.5, 0.5, 0.1621], ["N", 0.6667, 0.8333, 0.1621], ["N", 0.5, 0.0, 0.1621], ["N", 0.6667, 0.3333, 0.1621], ["N", 0.8333, 0.6667, 0.1621], ["N", 0.8333, 0.1667, 0.1621], ["Ga", 0.0, 0.5, 0.1997], ["Ga", 0.1667, 0.8333, 0.1997], ["Ga", 0.0, 0.0, 0.1997], ["Ga", 0.1667, 0.3333, 0.1997], ["Ga", 0.3333, 0.6667, 0.1997], ["Ga", 0.3333, 0.1667, 0.1997], ["Ga", 0.5, 0.5, 0.1997], ["Ga", 0.6667, 0.8333, 0.1997], ["Ga", 0.5, 0.0, 0.1997], ["Ga", 0.6667, 0.3333, 0.1997], ["Ga", 0.8333, 0.6667, 0.1997], ["Ga", 0.8333, 0.1667, 0.1997], ["N", 0.1667, 0.6667, 0.212], ["N", 0.3333, 1.0, 0.212], ["N", 0.1667, 0.1667, 0.212], ["N", 0.3333, 0.5, 0.212], ["N", 0.5, 0.8333, 0.212], ["N", 0.5, 0.3333, 0.212], ["N", 0.6667, 0.6667, 0.212], ["N", 0.8333, 1.0, 0.212], ["N", 0.6667, 0.1667, 0.212], ["N", 0.8333, 0.5, 0.212], ["N", 0.0, 0.8333, 0.212], ["N", 1.0, 0.3333, 0.212], ["H", 0.3333, 1.0, 0.2316], ["H", 0.1667, 0.1667, 0.2316], ["H", 0.3333, 0.5, 0.2316], ["H", 0.5, 0.8333, 0.2316], ["H", 0.6667, 0.6667, 0.2316], ["H", 0.6667, 0.1667, 0.2316], ["H", 0.8333, 0.5, 0.2316], ["H", 0.0, 0.8333, 0.2316], ["H", 1.0, 0.3333, 0.2316], ["O", 0.4201, 0.2568, 0.6996], ["Ca", 0.05, 0.3649, 0.6493], ["O", 0.754, 0.8538, 0.7512], ["O", 0.2555, 0.4314, 0.6784], ["O", 0.7353, 0.3495, 0.6872], ["O", 0.9771, 0.2015, 0.6794], ["O", 0.457, 0.0671, 0.917], ["Ca", 0.8392, 0.2485, 0.7668], ["Ca", 0.4079, 0.9288, 0.8763], ["O", 0.9886, 0.4805, 0.9622], ["Ca", 0.6092, 0.4591, 0.6888], ["O", 0.6718, 0.0096, 0.9765], ["Ca", 0.3311, 0.2519, 0.7389], ["O", 0.7127, 0.9206, 0.6725], ["Ca", 0.751, 0.1504, 0.6795], ["O", 0.6806, 0.577, 0.8578], ["Ca", 0.6079, 0.3425, 0.7804], ["O", 0.3626, 0.9547, 0.8337], ["Ca", 0.037, 0.8863, 0.713], ["Ca", 0.4967, 0.8339, 0.6516], ["Ca", 0.9594, 0.8655, 0.9397], ["O", 0.5932, 0.219, 0.6309], ["Ca", 0.3881, 0.4783, 0.643], ["Ca", 0.2049, 0.1987, 0.679], ["O", 0.2297, 0.8629, 0.7097], ["Ca", 0.023, 0.2564, 0.7206], ["Ca", 0.5994, 0.1106, 0.8263], ["O", 0.1074, 0.1094, 0.7287], ["O", 0.9852, 0.186, 0.6178], ["O", 0.4605, 0.5626, 0.8967], ["Ca", 0.8332, 0.0007, 0.5902], ["Ca", 0.8036, 0.5746, 0.8243], ["Al", 0.3904, 0.869, 0.7049], ["Ca", 0.7805, 0.6639, 0.7498], ["O", 0.3879, 0.435, 0.7691], ["O", 0.1208, 0.073, 0.7996], ["Ca", 0.8059, 0.4245, 0.9367], ["O", 0.6126, 0.3515, 0.9049], ["Ca", 0.1589, 0.9221, 0.8183], ["O", 0.3766, 0.7137, 0.8612], ["O", 0.4769, 0.8918, 0.7349], ["Ca", 0.2933, 0.915, 0.7536], ["O", 0.69, 0.0751, 0.7919], ["O", 0.8878, 0.6508, 0.9246], ["O", 0.8275, 0.6775, 0.5754], ["O", 0.0507, 0.9419, 0.6708], ["Ca", 0.6851, 0.9182, 0.716], ["O", 0.1389, 0.3057, 0.9616], ["Ca", 0.9969, 0.833, 0.5998], ["Ca", 0.2959, 0.731, 0.8206], ["Al", 0.4967, 0.5357, 0.7952], ["O", 0.0765, 0.5576, 0.6733], ["Ca", 0.9206, 0.0289, 0.6511], ["O", 0.0593, 0.5062, 0.5745], ["Ca", 0.0224, 0.6298, 0.7764], ["O", 0.0199, 0.8105, 0.7569], ["Al", 0.4125, 0.6906, 0.8937], ["O", 0.3097, 0.8772, 0.6366], ["O", 0.7853, 0.1585, 0.7251], ["O", 0.2856, 0.6795, 0.915], ["O", 0.1425, 0.8596, 0.9636], ["O", 0.5556, 0.8609, 0.901], ["Ca", 0.7019, 0.1885, 0.598], ["O", 0.8762, 0.2106, 0.5734], ["O", 0.4663, 0.677, 0.6223], ["Ca", 0.1511, 0.6509, 0.6152], ["O", 0.3674, 0.7211, 0.6884], ["O", 0.6311, 0.5256, 0.6472], ["Ca", 0.5019, 0.6144, 0.848], ["O", 0.8358, 0.8584, 0.6221], ["O", 0.316, 0.2397, 0.6378], ["O", 0.4489, 0.1601, 0.7559], ["O", 0.7701, 0.2113, 0.9175], ["Al", 0.6169, 0.1922, 0.902], ["Ca", 0.5392, 0.3478, 0.8526], ["Ca", 0.9831, 0.995, 0.7656], ["O", 0.4675, 0.4572, 0.9618], ["Ca", 0.8192, 0.7396, 0.658], ["O", 0.8232, 0.6541, 0.7045], ["O", 0.6424, 0.8172, 0.5738], ["O", 0.1675, 0.3398, 0.5742], ["Ca", 0.179, 0.1895, 0.6003], ["O", 0.3414, 0.1582, 0.5781], ["Ca", 0.9217, 0.5065, 0.7102], ["Ca", 0.2546, 0.5417, 0.7579], ["O", 0.816, 0.4471, 0.7566], ["O", 0.6685, 0.5717, 0.7892], ["Ca", 0.3169, 0.5111, 0.9422], ["Ca", 0.5053, 0.3265, 0.6031], ["Ca", 0.7656, 0.0336, 0.8931], ["O", 0.905, 0.0171, 0.9209], ["Ca", 0.8751, 0.5184, 0.5879], ["O", 0.8468, 0.8447, 0.9777], ["Ca", 0.1347, 0.7877, 0.6648], ["Ca", 0.6824, 0.5846, 0.9006], ["Ca", 0.653, 0.6785, 0.602], ["O", 0.0223, 0.0089, 0.5751], ["O", 0.9626, 0.667, 0.6313], ["O", 0.4777, 0.6802, 0.8042], ["Ca", 0.9181, 0.1832, 0.9449], ["O", 0.1676, 0.8047, 0.5783], ["O", 0.4895, 0.4898, 0.5778], ["O", 0.6625, 0.3352, 0.8213], ["Ca", 0.3566, 0.9804, 0.5967], ["O", 0.3482, 0.7032, 0.9649], ["O", 0.9081, 0.3813, 0.6169], ["Ca", 0.4627, 0.2683, 0.9403], ["O", 0.2538, 0.726, 0.7774], ["O", 0.5348, 0.0104, 0.5757], ["O", 0.037, 0.691, 0.8176], ["Ca", 0.424, 0.1217, 0.6583], ["O", 0.5109, 0.0172, 0.6867], ["O", 0.6154, 0.1292, 0.8706], ["O", 0.4202, 0.4194, 0.8228], ["O", 0.6339, 0.3009, 0.9649], ["O", 0.0703, 0.3317, 0.7711], ["O", 0.1885, 0.4658, 0.6166], ["Al", 0.215, 0.5555, 0.6909], ["Ca", 0.3444, 0.5702, 0.5855], ["Ca", 0.578, 0.1781, 0.7205], ["O", 0.6739, 0.3438, 0.576], ["Ca", 0.5837, 0.8686, 0.7742], ["O", 0.1348, 0.5008, 0.7216], ["Ca", 0.7875, 0.4346, 0.6453], ["Ca", 0.208, 0.2934, 0.7992], ["Ca", 0.4821, 0.8975, 0.939], ["Ca", 0.1221, 0.6789, 0.9403], ["Al", 0.0269, 0.343, 0.5943]]}, "structure_after_r2scan": {"lattice_angstrom": [[9.567, 5.524, 0.0], [-9.567, 5.524, 0.0], [0.0, 0.0, 52.019]], "sites_fractional": [["Ga", 0.0121, 0.4988, 0.5395], ["Ga", 0.1676, 0.8308, 0.5425], ["Ga", 0.0068, 0.0011, 0.54], ["Ga", 0.1645, 0.3285, 0.5391], ["Ga", 0.3378, 0.672, 0.5296], ["Ga", 0.3362, 0.1654, 0.5425], ["Ga", 0.5045, 0.4976, 0.5421], ["Ga", 0.6649, 0.8291, 0.5394], ["Ga", 0.5068, 0.0026, 0.541], ["Ga", 0.6672, 0.3327, 0.5407], ["Ga", 0.8333, 0.6705, 0.5403], ["Ga", 0.8399, 0.1736, 0.5385], ["N", 0.1688, 0.6696, 0.5263], ["N", 0.3347, 0.9978, 0.5289], ["N", 0.173, 0.1674, 0.5273], ["N", 0.3366, 0.5011, 0.528], ["N", 0.5046, 0.8385, 0.5256], ["N", 0.5006, 0.332, 0.5281], ["N", 0.665, 0.6623, 0.5269], ["N", 0.8362, 0.0006, 0.528], ["N", 0.6703, 0.1693, 0.5271], ["N", 0.8405, 0.5017, 0.5291], ["N", 0.0042, 0.8328, 0.5277], ["N", 0.0057, 0.3353, 0.5253], ["Ga", 0.1635, 0.6675, 0.4886], ["Ga", 0.3332, 0.9999, 0.491], ["Ga", 0.1679, 0.1659, 0.49], ["Ga", 0.3341, 0.4968, 0.4892], ["Ga", 0.504, 0.8378, 0.4883], ["Ga", 0.4997, 0.3325, 0.4905], ["Ga", 0.6663, 0.6655, 0.4899], ["Ga", 0.8344, 0.0004, 0.4902], ["Ga", 0.667, 0.1675, 0.4899], ["Ga", 0.8336, 0.5, 0.4908], ["Ga", 0.0006, 0.8333, 0.4903], ["Ga", 0.0004, 0.3335, 0.4889], ["N", 0.0, 0.5, 0.4771], ["N", 0.1667, 0.8333, 0.4771], ["N", 0.0, 0.0, 0.4771], ["N", 0.1667, 0.3333, 0.4771], ["N", 0.3333, 0.6667, 0.4771], ["N", 0.3333, 0.1667, 0.4771], ["N", 0.5, 0.5, 0.4771], ["N", 0.6667, 0.8333, 0.4771], ["N", 0.5, 0.0, 0.4771], ["N", 0.6667, 0.3333, 0.4771], ["N", 0.8333, 0.6667, 0.4771], ["N", 0.8333, 0.1667, 0.4771], ["Ga", 0.0, 0.5, 0.4395], ["Ga", 0.1667, 0.8333, 0.4395], ["Ga", 0.0, 0.0, 0.4395], ["Ga", 0.1667, 0.3333, 0.4395], ["Ga", 0.3333, 0.6667, 0.4395], ["Ga", 0.3333, 0.1667, 0.4395], ["Ga", 0.5, 0.5, 0.4395], ["Ga", 0.6667, 0.8333, 0.4395], ["Ga", 0.5, 0.0, 0.4395], ["Ga", 0.6667, 0.3333, 0.4395], ["Ga", 0.8333, 0.6667, 0.4395], ["Ga", 0.8333, 0.1667, 0.4395], ["N", 0.1667, 0.6667, 0.4272], ["N", 0.3333, 1.0, 0.4272], ["N", 0.1667, 0.1667, 0.4272], ["N", 0.3333, 0.5, 0.4272], ["N", 0.5, 0.8333, 0.4272], ["N", 0.5, 0.3333, 0.4272], ["N", 0.6667, 0.6667, 0.4272], ["N", 0.8333, 1.0, 0.4272], ["N", 0.6667, 0.1667, 0.4272], ["N", 0.8333, 0.5, 0.4272], ["N", 0.0, 0.8333, 0.4272], ["N", 1.0, 0.3333, 0.4272], ["Ga", 0.1667, 0.6667, 0.3896], ["Ga", 0.3333, 1.0, 0.3896], ["Ga", 0.1667, 0.1667, 0.3896], ["Ga", 0.3333, 0.5, 0.3896], ["Ga", 0.5, 0.8333, 0.3896], ["Ga", 0.5, 0.3333, 0.3896], ["Ga", 0.6667, 0.6667, 0.3896], ["Ga", 0.8333, 1.0, 0.3896], ["Ga", 0.6667, 0.1667, 0.3896], ["Ga", 0.8333, 0.5, 0.3896], ["Ga", 0.0, 0.8333, 0.3896], ["Ga", 1.0, 0.3333, 0.3896], ["N", 0.0, 0.5, 0.3773], ["N", 0.1667, 0.8333, 0.3773], ["N", 0.0, 0.0, 0.3773], ["N", 0.1667, 0.3333, 0.3773], ["N", 0.3333, 0.6667, 0.3773], ["N", 0.3333, 0.1667, 0.3773], ["N", 0.5, 0.5, 0.3773], ["N", 0.6667, 0.8333, 0.3773], ["N", 0.5, 0.0, 0.3773], ["N", 0.6667, 0.3333, 0.3773], ["N", 0.8333, 0.6667, 0.3773], ["N", 0.8333, 0.1667, 0.3773], ["Ga", 0.0, 0.5, 0.3397], ["Ga", 0.1667, 0.8333, 0.3397], ["Ga", 0.0, 0.0, 0.3397], ["Ga", 0.1667, 0.3333, 0.3397], ["Ga", 0.3333, 0.6667, 0.3397], ["Ga", 0.3333, 0.1667, 0.3397], ["Ga", 0.5, 0.5, 0.3397], ["Ga", 0.6667, 0.8333, 0.3397], ["Ga", 0.5, 0.0, 0.3397], ["Ga", 0.6667, 0.3333, 0.3397], ["Ga", 0.8333, 0.6667, 0.3397], ["Ga", 0.8333, 0.1667, 0.3397], ["N", 0.1667, 0.6667, 0.3274], ["N", 0.3333, 1.0, 0.3274], ["N", 0.1667, 0.1667, 0.3274], ["N", 0.3333, 0.5, 0.3274], ["N", 0.5, 0.8333, 0.3274], ["N", 0.5, 0.3333, 0.3274], ["N", 0.6667, 0.6667, 0.3274], ["N", 0.8333, 1.0, 0.3274], ["N", 0.6667, 0.1667, 0.3274], ["N", 0.8333, 0.5, 0.3274], ["N", 0.0, 0.8333, 0.3274], ["N", 1.0, 0.3333, 0.3274], ["H", 0.3333, 1.0, 0.3078], ["H", 0.1667, 0.1667, 0.3078], ["H", 0.3333, 0.5, 0.3078], ["H", 0.5, 0.8333, 0.3078], ["H", 0.6667, 0.6667, 0.3078], ["H", 0.6667, 0.1667, 0.3078], ["H", 0.8333, 0.5, 0.3078], ["H", 0.0, 0.8333, 0.3078], ["H", 1.0, 0.3333, 0.3078], ["Ga", 0.9944, 0.4978, 0.9963], ["Ga", 0.1625, 0.8351, 0.9978], ["Ga", 0.9847, 0.9834, 0.0019], ["Ga", 0.1587, 0.3289, 0.9963], ["Ga", 0.3327, 0.6704, 0.9984], ["Ga", 0.3316, 0.1634, 0.0065], ["Ga", 0.4915, 0.4949, 0.997], ["Ga", 0.6815, 0.8489, 0.9976], ["Ga", 0.5215, 0.0023, 0.0014], ["Ga", 0.6625, 0.3358, 0.9989], ["Ga", 0.8304, 0.6843, 0.001], ["Ga", 0.8148, 0.155, 0.003], ["N", 0.1619, 0.6661, 0.0105], ["N", 0.341, 0.9978, 0.0102], ["N", 0.1592, 0.159, 0.0105], ["N", 0.3246, 0.496, 0.0105], ["N", 0.5023, 0.8292, 0.0126], ["N", 0.4958, 0.3337, 0.0128], ["N", 0.6546, 0.664, 0.0113], ["N", 0.8357, 0.0051, 0.0152], ["N", 0.6644, 0.176, 0.0147], ["N", 0.8305, 0.5083, 0.0098], ["N", 0.0037, 0.8324, 0.0147], ["N", 0.9903, 0.3279, 0.0102], ["Ga", 0.1657, 0.666, 0.0484], ["Ga", 0.3341, 0.997, 0.0498], ["Ga", 0.1635, 0.1665, 0.0498], ["Ga", 0.3326, 0.4999, 0.0484], ["Ga", 0.5002, 0.8312, 0.0497], ["Ga", 0.502, 0.3361, 0.0503], ["Ga", 0.6639, 0.6663, 0.0491], ["Ga", 0.8326, 0.9998, 0.0515], ["Ga", 0.6663, 0.1683, 0.0512], ["Ga", 0.834, 0.5018, 0.0485], ["Ga", 0.0007, 0.8325, 0.051], ["Ga", 0.9992, 0.3334, 0.0487], ["N", 0.0, 0.5, 0.0622], ["N", 0.1667, 0.8333, 0.0622], ["N", 0.0, 0.0, 0.0622], ["N", 0.1667, 0.3333, 0.0622], ["N", 0.3333, 0.6667, 0.0622], ["N", 0.3333, 0.1667, 0.0622], ["N", 0.5, 0.5, 0.0622], ["N", 0.6667, 0.8333, 0.0622], ["N", 0.5, 0.0, 0.0622], ["N", 0.6667, 0.3333, 0.0622], ["N", 0.8333, 0.6667, 0.0622], ["N", 0.8333, 0.1667, 0.0622], ["Ga", 0.0, 0.5, 0.0999], ["Ga", 0.1667, 0.8333, 0.0999], ["Ga", 0.0, 0.0, 0.0999], ["Ga", 0.1667, 0.3333, 0.0999], ["Ga", 0.3333, 0.6667, 0.0999], ["Ga", 0.3333, 0.1667, 0.0999], ["Ga", 0.5, 0.5, 0.0999], ["Ga", 0.6667, 0.8333, 0.0999], ["Ga", 0.5, 0.0, 0.0999], ["Ga", 0.6667, 0.3333, 0.0999], ["Ga", 0.8333, 0.6667, 0.0999], ["Ga", 0.8333, 0.1667, 0.0999], ["N", 0.1667, 0.6667, 0.1122], ["N", 0.3333, 1.0, 0.1122], ["N", 0.1667, 0.1667, 0.1122], ["N", 0.3333, 0.5, 0.1122], ["N", 0.5, 0.8333, 0.1122], ["N", 0.5, 0.3333, 0.1122], ["N", 0.6667, 0.6667, 0.1122], ["N", 0.8333, 1.0, 0.1122], ["N", 0.6667, 0.1667, 0.1122], ["N", 0.8333, 0.5, 0.1122], ["N", 0.0, 0.8333, 0.1122], ["N", 1.0, 0.3333, 0.1122], ["Ga", 0.1667, 0.6667, 0.1498], ["Ga", 0.3333, 1.0, 0.1498], ["Ga", 0.1667, 0.1667, 0.1498], ["Ga", 0.3333, 0.5, 0.1498], ["Ga", 0.5, 0.8333, 0.1498], ["Ga", 0.5, 0.3333, 0.1498], ["Ga", 0.6667, 0.6667, 0.1498], ["Ga", 0.8333, 1.0, 0.1498], ["Ga", 0.6667, 0.1667, 0.1498], ["Ga", 0.8333, 0.5, 0.1498], ["Ga", 0.0, 0.8333, 0.1498], ["Ga", 1.0, 0.3333, 0.1498], ["N", 0.0, 0.5, 0.1621], ["N", 0.1667, 0.8333, 0.1621], ["N", 0.0, 0.0, 0.1621], ["N", 0.1667, 0.3333, 0.1621], ["N", 0.3333, 0.6667, 0.1621], ["N", 0.3333, 0.1667, 0.1621], ["N", 0.5, 0.5, 0.1621], ["N", 0.6667, 0.8333, 0.1621], ["N", 0.5, 0.0, 0.1621], ["N", 0.6667, 0.3333, 0.1621], ["N", 0.8333, 0.6667, 0.1621], ["N", 0.8333, 0.1667, 0.1621], ["Ga", 0.0, 0.5, 0.1997], ["Ga", 0.1667, 0.8333, 0.1997], ["Ga", 0.0, 0.0, 0.1997], ["Ga", 0.1667, 0.3333, 0.1997], ["Ga", 0.3333, 0.6667, 0.1997], ["Ga", 0.3333, 0.1667, 0.1997], ["Ga", 0.5, 0.5, 0.1997], ["Ga", 0.6667, 0.8333, 0.1997], ["Ga", 0.5, 0.0, 0.1997], ["Ga", 0.6667, 0.3333, 0.1997], ["Ga", 0.8333, 0.6667, 0.1997], ["Ga", 0.8333, 0.1667, 0.1997], ["N", 0.1667, 0.6667, 0.212], ["N", 0.3333, 1.0, 0.212], ["N", 0.1667, 0.1667, 0.212], ["N", 0.3333, 0.5, 0.212], ["N", 0.5, 0.8333, 0.212], ["N", 0.5, 0.3333, 0.212], ["N", 0.6667, 0.6667, 0.212], ["N", 0.8333, 1.0, 0.212], ["N", 0.6667, 0.1667, 0.212], ["N", 0.8333, 0.5, 0.212], ["N", 0.0, 0.8333, 0.212], ["N", 1.0, 0.3333, 0.212], ["H", 0.3333, 1.0, 0.2316], ["H", 0.1667, 0.1667, 0.2316], ["H", 0.3333, 0.5, 0.2316], ["H", 0.5, 0.8333, 0.2316], ["H", 0.6667, 0.6667, 0.2316], ["H", 0.6667, 0.1667, 0.2316], ["H", 0.8333, 0.5, 0.2316], ["H", 0.0, 0.8333, 0.2316], ["H", 1.0, 0.3333, 0.2316], ["O", 0.3986, 0.2462, 0.6993], ["Ca", 0.0348, 0.3539, 0.6487], ["O", 0.7254, 0.8336, 0.7506], ["O", 0.2365, 0.4236, 0.6773], ["O", 0.7106, 0.3351, 0.6871], ["O", 0.9584, 0.1911, 0.6794], ["O", 0.4594, 0.073, 0.9189], ["Ca", 0.8084, 0.2307, 0.7676], ["Ca", 0.3875, 0.9258, 0.8779], ["O", 0.9881, 0.4834, 0.9611], ["Ca", 0.5877, 0.4464, 0.6872], ["O", 0.6715, 0.0126, 0.9757], ["Ca", 0.3044, 0.2329, 0.7386], ["O", 0.6916, 0.9114, 0.6721], ["Ca", 0.7315, 0.1393, 0.6798], ["O", 0.6455, 0.5553, 0.8582], ["Ca", 0.5773, 0.3264, 0.7798], ["O", 0.334, 0.9407, 0.8349], ["Ca", 0.0122, 0.8733, 0.7128], ["Ca", 0.4783, 0.8282, 0.6512], ["Ca", 0.9504, 0.8693, 0.9392], ["O", 0.5791, 0.2055, 0.6308], ["Ca", 0.3724, 0.4739, 0.6425], ["Ca", 0.1875, 0.1912, 0.6783], ["O", 0.2081, 0.8542, 0.7096], ["Ca", 0.9984, 0.2425, 0.7211], ["Ca", 0.5714, 0.0945, 0.8258], ["O", 0.0787, 0.0929, 0.73], ["O", 0.9755, 0.1785, 0.6175], ["O", 0.4338, 0.562, 0.902], ["Ca", 0.8283, 0.997, 0.5897], ["Ca", 0.7717, 0.5596, 0.8241], ["Al", 0.3661, 0.8549, 0.7047], ["Ca", 0.7524, 0.6443, 0.749], ["O", 0.3563, 0.4135, 0.7684], ["O", 0.0824, 0.0538, 0.8005], ["Ca", 0.8027, 0.4388, 0.936], ["O", 0.6026, 0.355, 0.9069], ["Ca", 0.1306, 0.9077, 0.8188], ["O", 0.3719, 0.7118, 0.861], ["O", 0.4466, 0.8628, 0.7347], ["Ca", 0.268, 0.8973, 0.7533], ["O", 0.6606, 0.0519, 0.7921], ["O", 0.8617, 0.6564, 0.9239], ["O", 0.8223, 0.6748, 0.5752], ["O", 0.0312, 0.9294, 0.6706], ["Ca", 0.6597, 0.9054, 0.7159], ["O", 0.1438, 0.312, 0.9615], ["Ca", 0.9902, 0.8292, 0.6], ["Ca", 0.2744, 0.7201, 0.8212], ["Al", 0.4635, 0.5127, 0.7946], ["O", 0.0459, 0.5386, 0.6734], ["Ca", 0.9009, 0.0179, 0.6513], ["O", 0.052, 0.5037, 0.5746], ["Ca", 0.9948, 0.6106, 0.777], ["O", 0.9906, 0.7888, 0.7562], ["Al", 0.4128, 0.7039, 0.8938], ["O", 0.2938, 0.8716, 0.6364], ["O", 0.7612, 0.1442, 0.7254], ["O", 0.2989, 0.7405, 0.9118], ["O", 0.1349, 0.8603, 0.9641], ["O", 0.5693, 0.8666, 0.8999], ["Ca", 0.6933, 0.182, 0.5981], ["O", 0.8686, 0.2066, 0.5732], ["O", 0.4535, 0.6736, 0.6216], ["Ca", 0.1456, 0.6491, 0.6146], ["O", 0.3354, 0.7102, 0.6861], ["O", 0.6184, 0.5134, 0.6449], ["Ca", 0.4724, 0.5934, 0.8467], ["O", 0.8262, 0.8523, 0.6217], ["O", 0.3046, 0.2346, 0.6378], ["O", 0.4222, 0.1409, 0.7554], ["O", 0.7711, 0.2223, 0.9146], ["Al", 0.6099, 0.1989, 0.9019], ["Ca", 0.5196, 0.3227, 0.853], ["Ca", 0.9511, 0.9688, 0.766], ["O", 0.4723, 0.4571, 0.9627], ["Ca", 0.8071, 0.7276, 0.657], ["O", 0.7991, 0.6382, 0.7035], ["O", 0.6378, 0.8155, 0.5732], ["O", 0.1591, 0.3352, 0.5739], ["Ca", 0.1709, 0.1855, 0.6002], ["O", 0.3362, 0.1585, 0.578], ["Ca", 0.8947, 0.4903, 0.7108], ["Ca", 0.2299, 0.5307, 0.7585], ["O", 0.7832, 0.4285, 0.7554], ["O", 0.6369, 0.554, 0.7887], ["Ca", 0.3278, 0.508, 0.9427], ["Ca", 0.5003, 0.3256, 0.604], ["Ca", 0.7745, 0.0436, 0.8932], ["O", 0.9148, 0.0376, 0.9211], ["Ca", 0.8664, 0.5141, 0.5885], ["O", 0.8425, 0.8461, 0.9774], ["Ca", 0.1187, 0.776, 0.665], ["Ca", 0.6577, 0.5805, 0.901], ["Ca", 0.6431, 0.6752, 0.6018], ["O", 0.0173, 0.0047, 0.5749], ["O", 0.9514, 0.6589, 0.6306], ["O", 0.4431, 0.6565, 0.8036], ["Ca", 0.9257, 0.2076, 0.944], ["O", 0.1635, 0.8045, 0.5781], ["O", 0.4824, 0.4865, 0.5775], ["O", 0.6386, 0.3196, 0.8201], ["Ca", 0.3505, 0.9812, 0.597], ["O", 0.3436, 0.6999, 0.9635], ["O", 0.8962, 0.3727, 0.6165], ["Ca", 0.4609, 0.2622, 0.9418], ["O", 0.2271, 0.714, 0.7785], ["O", 0.5258, 0.0068, 0.5754], ["O", 0.0031, 0.6779, 0.8175], ["Ca", 0.4084, 0.1122, 0.6583], ["O", 0.4906, 0.0052, 0.6876], ["O", 0.5826, 0.1419, 0.8697], ["O", 0.3885, 0.3968, 0.8222], ["O", 0.6393, 0.3017, 0.965], ["O", 0.0411, 0.3305, 0.7729], ["O", 0.1774, 0.4592, 0.6164], ["Al", 0.1888, 0.5415, 0.6906], ["Ca", 0.3334, 0.5627, 0.5851], ["Ca", 0.5564, 0.1707, 0.72], ["O", 0.6663, 0.339, 0.5761], ["Ca", 0.5554, 0.847, 0.7739], ["O", 0.1143, 0.4873, 0.7215], ["Ca", 0.781, 0.4272, 0.6458], ["Ca", 0.1729, 0.2753, 0.7989], ["Ca", 0.4937, 0.9074, 0.9379], ["Ca", 0.1418, 0.6908, 0.9423], ["Al", 0.0174, 0.3382, 0.5941]]}, "definitions": "The barrier for holes is the channel's valence edge less the insulator's, and that for electrons is the insulator's conduction edge less the channel's. By our own rule, the glass's valence edge passes over one filled level for every 20 anions, which in oxides usually puts it 0.2 to 0.7 eV under the highest, and with nitrogen can put it further. Its conduction edge passes over up to as many empty levels that are spread over fewer than ten atoms.", "run_times": ["r²SCAN and HSE06 on the channel's crystal (4 atoms): 11 s on 16 vCPUs (Intel Xeon).", "melt, quench and vibrations of the glass with PET-MAD, 6 runs (113 atoms): 914 to 3,038 s each on 4 vCPUs (AMD EPYC, Intel Xeon).", "r²SCAN relaxation of the glass in the DFT code, 6 runs (113 atoms): 83 to 1,224 s each on 16 vCPUs (AMD EPYC, Intel Xeon).", "levels of the glass in the DFT code, once with HSE06 and twice with dielectric-dependent PBE0, 6 runs (113 atoms): 298 to 519 s each on 16 vCPUs (AMD EPYC, Intel Xeon).", "melt and quench of the insulator on the channel with PET-MAD, 10 runs (296 atoms): 811 to 6,843 s each on 16 vCPUs (AMD EPYC, Intel Xeon).", "r²SCAN relaxation of the stack in the DFT code, 10 runs (386 atoms): 426 to 1,309 s each on 16 vCPUs (AMD EPYC, Intel Xeon)."]}